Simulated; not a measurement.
{"formula": "Au6GaGe2", "space_group": "C2/m", "property": "plasma frequency and Fermi velocity", "method": {"name": "r²SCAN", "program": "The DFT code and BoltzTraP2 26.3.1", "known_error": "In our tests on 28 metals, its plasma frequencies missed the measured ones by 13% in the median and were mostly too high, most of all in the magnets Fe and FeSn, at 1.7 and 2.6 times the measured."}, "notes": ["BoltzTraP2 interpolated the bands from 2503 irreducible k-points. The sums over the Fermi surface are at 300 K, without spin–orbit coupling. The plasma frequency is Drude's, unscreened. All electrons are taken to have one mean free path λ, which isn't calculated. Correlations that make electrons heavier are left out."], "values": {"plasma_frequency_eV": 5.82, "rms_fermi_velocity_1e5_m_per_s": 8.49, "resistivity_times_mean_free_path_1e-16_ohm_m2": 12.8, "lowest_plasma_frequency_eV": 4.98, "highest_plasma_frequency_eV": 6.23, "resistivity_times_mean_free_path_along_best_axis_1e-16_ohm_m2": 11.1, "resistivity_times_mean_free_path_along_worst_axis_1e-16_ohm_m2": 17.1}, "structure": {"cell": {"a": 13.783, "b": 3.879, "c": 7.414, "beta": 116.41}, "sites": [["Au", "4i", 0.1689, 0, 0.9265], ["Au", "4i", 0.3196, 0, 0.3447], ["Au", "4i", 0.4962, 0, 0.2442], ["Ga", "2a", 0, 0, 0], ["Ge", "4i", 0.1459, 0, 0.3958]], "relaxed_in": "r²SCAN", "starting_structure": "a calculated one from the Alexandria database"}, "ground_state": {"method": "r²SCAN", "program": "dft", "energy_above_hull_meV_per_atom": 104, "magnetic_order": "none"}, "notes_on_the_results": {"notes": ["The plasma frequency is 6.23 eV at 18° from the normal to the ab plane, 6.16 along b and 4.98 at 18° from a, with a root mean square of 5.82. On their own k-mesh, these sums have 0.35 states per eV and atom at the Fermi level.", "The resistivity times λ is 11.1 × 10⁻¹⁶ Ω m² at 18° from the normal to the ab plane, 11.8 along b and 17.1 at 18° from a, with a harmonic mean of 12.8."]}, "run_times": {"this_property": ["r²SCAN single point with band energies, 9 runs (9 atoms, 288 k-points): from 11 s (bands at 320 k-points) to 35 s (bands at 835 k-points) on 16 vCPUs, summing to 3.4 min.", "BoltzTraP2, band interpolation and Boltzmann transport, 4 runs (9 atoms, 5 bands): from 10 s (124 irreducible k-points) to 32 s (2,503 irreducible k-points) on 4 vCPUs (Intel Xeon), summing to 66 s.", "Together these used 58 vCPU-minutes."]}}